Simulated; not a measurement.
{"formula": "CuPSe3", "space_group": "C2/m", "property": "Bader charges", "method": {"name": "r²SCAN+rVV10, with Bader's analysis of the density", "program": "our DFT code", "known_error": "In our tests on over 100 crystals, our DFT code's and VASP's mean charges of an element differed by 0.01 e in the median, and by about 0.3 e at most, in perchlorates, where our DFT code's match a calculation with all the electrons."}, "notes": ["A Bader charge is not an oxidation state: in a salt it's usually smaller, and in an alloy it also counts how the atoms share the space.", "Our own script averages the atoms' charges, and gives any maximum of the density on a bond between two like atoms of a non-metal or metalloid to those atoms.", "The remaining notes are on the crystal's structure and ground state.", "r²SCAN+rVV10 can choose the wrong magnetic order, or give one to a crystal that really has none."], "caution": "The crystal's structure or ground state is in some doubt; see the notes after the results.", "values": {"mean_charges_e": {"Cu": 0.57, "P": 0.4, "Se": -0.32}, "mean_basin_volumes_Å3": {"Cu": 12.6, "P": 14.7, "Se": 28.3}}, "structure": {"cell": {"a": 6.427, "b": 10.425, "c": 7.234, "beta": 112.26}, "sites": [["Cu", "4g", 0, 0.1757, 0], ["P", "4i", 0.4508, 0, 0.8359], ["Se", "4i", 0.2293, 0, 0.2186], ["Se", "8j", 0.2422, 0.3245, 0.258]], "relaxed_in": "r²SCAN+rVV10", "starting_structure": "a calculated one from the Alexandria database"}, "ground_state": {"method": "r²SCAN+rVV10", "program": "our DFT code", "energy_above_hull_meV_per_atom": 0, "magnetic_order": "antiferromagnetic"}, "notes_on_the_results": {"notes": ["The remaining notes are on the crystal's structure and ground state.", "Only some starts reach its moments, and DFT often gives such a metal moments that the real one lacks, so this one's may not be real.", "In r²SCAN+rVV10, a gap as narrow as this crystal's is often half the real one, or less."]}, "run_times": {"this_property": ["Our DFT code, r²SCAN+rVV10 single point with Bader charges (20 atoms, 256 k-points, spin-polarised): 2.5 min on 16 vCPUs (AMD EPYC)."]}}